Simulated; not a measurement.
{"formula": "MgSc2V2O8", "space_group": "C2", "property": "electric field gradients and quadrupole couplings", "method": {"name": "r²SCAN+U (U = 1 eV on V)", "program": "dft", "known_error": "In our tests on 74 crystals, none a known magnet or with a U, 83 quadrupole couplings lay typically 10% from the measured ones, but small ones can be far off, and in four salts with nearly degenerate d orbitals Fe's Mössbauer splittings were mostly 1.6 to 3 times too large."}, "notes": ["The gradients are for atoms at rest. Vzz is the tensor's principal value of largest size. A coupling is the size of eQVzz/h, for the isotope's tabulated quadrupole moment Q (Stone, IAEA, INDC(NDS)-0833, 2021). A site's number counts its element's sites in the structure's order.", "The gradients are those of the magnetic state, whose order, uneven filling of the orbitals or slight distortion can give a site a gradient or an asymmetry that the structure's symmetry forbids. Where it makes a site's atoms differ, the largest is given. An NQR line leaves out the hyperfine field of that order, which would split it.", "The remaining notes are on the crystal's structure and ground state.", "r²SCAN+U can choose the wrong magnetic order, or give one to a crystal that really has none.", "A U can give moments to a compound with one d electron that really has none, as it does the metal SrVO₃, and VO₂, whose ions really pair."], "caution": "Some of these results are doubtful; see the notes after them.", "structure": {"cell": {"a": 6.121, "b": 14.145, "c": 4.856, "beta": 128.62}, "sites": [["Mg", "2a", 0, 0, 0], ["Sc", "2a", 0, 0.3222, 0], ["Sc", "2b", 0, 0.6629, 0.5], ["V", "2a", 0, 0.8046, 0], ["V", "2b", 0, 0.1639, 0.5], ["O", "4c", 0.1892, 0.0812, 0.4232], ["O", "4c", 0.2207, 0.8966, 0.007], ["O", "4c", 0.2389, 0.2033, 0.976], ["O", "4c", 0.2377, 0.7715, 0.4794]], "relaxed_in": "r²SCAN+U (U = 1 eV on V)", "starting_structure": "a calculated one from the Materials Project"}, "values": {"sites": {"Mg": {"Vzz_1e21_V_per_m2": 1.61, "asymmetry": 0.67, "isotope": "25Mg", "quadrupole_coupling_size_MHz": 7.74, "highest_NQR_line_MHz": 2.16}, "Sc1": {"Vzz_1e21_V_per_m2": -4.22, "asymmetry": 0.47, "isotope": "45Sc", "quadrupole_coupling_size_MHz": 22.5, "highest_NQR_line_MHz": 4.71}, "Sc2": {"Vzz_1e21_V_per_m2": -4.22, "asymmetry": 0.23, "isotope": "45Sc", "quadrupole_coupling_size_MHz": 22.5, "highest_NQR_line_MHz": 4.79}, "V1": {"Vzz_1e21_V_per_m2": 7.52, "asymmetry": 0.16, "Vzz_axis": "at 79° to its shortest bond (to O)", "isotope": "51V", "quadrupole_coupling_size_MHz": 9.46, "highest_NQR_line_MHz": 2.02}, "V2": {"Vzz_1e21_V_per_m2": -5.55, "asymmetry": 0.66, "Vzz_axis": "at 52° to its shortest bond (to O)", "isotope": "51V", "quadrupole_coupling_size_MHz": 6.98, "highest_NQR_line_MHz": 1.43}, "O1": {"Vzz_1e21_V_per_m2": -3.07, "asymmetry": 0.94, "isotope": "17O", "quadrupole_coupling_size_MHz": 1.9, "highest_NQR_line_MHz": 0.508}, "O2": {"Vzz_1e21_V_per_m2": -2.62, "asymmetry": 0.38, "isotope": "17O", "quadrupole_coupling_size_MHz": 1.62, "highest_NQR_line_MHz": 0.473}, "O3": {"Vzz_1e21_V_per_m2": 2.83, "asymmetry": 0.21, "isotope": "17O", "quadrupole_coupling_size_MHz": 1.75, "highest_NQR_line_MHz": 0.521}, "O4": {"Vzz_1e21_V_per_m2": -2.13, "asymmetry": 0.79, "isotope": "17O", "quadrupole_coupling_size_MHz": 1.32, "highest_NQR_line_MHz": 0.362}}}, "ground_state": {"method": "r²SCAN+U", "program": "dft", "energy_above_hull_meV_per_atom": 83, "magnetic_order": "ferromagnetic", "kind_of_order_is_decided_in_this_method": false}, "notes_on_the_results": {"notes": ["By Löwdin's projections, V1's d orbitals hold 3.20 electrons, and dxy + dx²−y² − (dxz + dyz)/2 − dz² is +0.63, with z along the axis of Vzz; V2's d orbitals hold 3.17 electrons, and dxy + dx²−y² − (dxz + dyz)/2 − dz² is −0.44, with z along the axis of Vzz. These counts move charge from anions to cations, so they compare only between sites with like neighbours, and to about 0.03 electron. A positive imbalance makes Vzz more positive, but uneven p orbitals, which aren't counted, often outweigh it.", "Where the asymmetry is near 1, Vzz's sign and axis say little.", "The remaining notes are on the crystal's structure and ground state.", "Learned potentials relaxed some other structures of this formula and put them higher, and DFT didn't calculate them, so one may still be lower.", "The magnetic order is undecided, since the lowest states are too close to rank with confidence.", "The electrons with a U may settle in several states, and this is the lowest that a search found in this cell."]}, "run_times": {"this_property": ["r²SCAN+U single point with electric field gradients (13 atoms, 384 k-points, spin-polarised): 39 s on 16 vCPUs (AMD EPYC).", "r²SCAN+U single point (13 atoms, 384 k-points, spin-polarised): 50 s on 16 vCPUs (AMD EPYC).", "Together these used 24 vCPU-minutes."]}}